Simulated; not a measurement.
{"formula": "MgPd2Zn10", "space_group": "Fmmm", "property": "orbital make-up of the electronic states", "method": {"name": "r²SCAN, with Löwdin's projections of the states", "program": "our DFT code", "known_error": "In our tests on 61 crystals, our DFT code and VASP agreed within 0.05 eV on a centre and 1 point on a share nine times in ten, but another choice of orbitals often changes a share by 10 to 60% of itself, and typically moves a centre by 0.1 eV, or by 0.3 for an early metal's d and 0.7 for a metal's p."}, "notes": ["Our DFT code projects the states on free atoms' orbitals, made orthogonal by Löwdin's method, and our own script averages over energy, so counts and shares are approximate.", "A shell's centre is the mean energy of the middle 80% of its filled states, over all its element's atoms, and its marks are the means around their 10% and 90% points. Its count includes its share of the bonds, so a formally empty shell has one too.", "In our tests against measurement (in arXiv:1505.05245 and arXiv:2007.11150), r²SCAN put the d states of Zn and Cd 1.6 to 3.2 eV too high.", "Energies are from the Fermi level, and states are counted down to −12 eV, or −17 for Zn 3d. A shell may have gaps between its marks, so its centre is a mean and needn't be a level. Weight in a distant band can pull a mark far out, and the centre too.", "Densities of states are of both spins, and are converged to about 5%, except beside narrow peaks and in dips. Those at the Fermi level are averaged over about 0.1 eV, so beside a steep edge they take in its tail."], "caution": "Some of these results are doubtful; see the notes after them.", "values": {"filled_shells": {"Pd 4d": {"electrons_per_atom": 9.6, "centre_eV": -3.47, "lower_mark_eV": -5.6, "upper_mark_eV": -1.9}, "Zn 3d": {"electrons_per_atom": 10.0, "centre_eV": -7.71, "lower_mark_eV": -8.4, "upper_mark_eV": -7.2}}, "states_at_the_fermi_level_per_eV_per_atom": 0.27, "mean_states_per_eV_per_atom_in_ranges_from_the_fermi_level": {"−1.5 to 0 eV": 0.3, "−0.3 to 0 eV": 0.3, "0 to 0.3 eV": 0.26, "0 to 1.5 eV": 0.26}, "shares_at_the_fermi_level_percent": {"Pd 4d": 10, "Zn 3d": 2, "the rest": 88}, "states_at_the_fermi_level_per_eV_per_atom_of_its_element": {"Pd 4d": 0.17, "Zn 3d": 0.006}}, "structure": {"cell": {"a": 5.346, "b": 12.166, "c": 12.208}, "sites": [["Mg", "4a", 0, 0, 0], ["Pd", "8d", 0.25, 0, 0.25], ["Zn", "8e", 0.25, 0.25, 0], ["Zn", "16m", 0, 0.1098, 0.3918], ["Zn", "16m", 0, 0.1708, 0.1751]], "relaxed_in": "r²SCAN", "starting_structure": "a calculated one from the Alexandria database"}, "ground_state": {"method": "r²SCAN", "program": "our DFT code", "energy_above_hull_meV_per_atom": 102, "magnetic_order": "none"}, "notes_on_the_results": {"notes": ["Within 1.5 eV of the Fermi level the density of states, per eV and atom and averaged over about 0.1 eV, is highest (0.32) at −1.25 eV. Within 1.5 eV of the Fermi level it is lowest (0.24) at the upper end of that range.", "The rest of the states lies in shells that aren't named, such as most elements' outer s, or in no orbital, as between the atoms. At the Fermi level it is so large that the named shells are a poor description. Most metals' empty p shells aren't projected on, so their neighbours' counts and shares take in part of that weight."]}, "run_times": {"this_property": ["Our DFT code, r²SCAN single point with density of states (13 atoms, 8×8×8 k-mesh, 15×15×15 k-mesh for the density of states): 33 s on 16 vCPUs (AMD EPYC)."]}}